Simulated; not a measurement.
{"series": "Guests making the same hops into vacancies of amorphous Cu₅₀Ta₅₀, in which only the guest changes", "guest": "Ag", "host": "amorphous Cu₅₀Ta₅₀", "what": "One Ag atom on a site of Cu or Ta, hopping into a vacancy of that site's element beside it. A real glass needn't diffuse by vacancies, which can close up, above all when it's warm.", "method": "Plane-wave PAW DFT in our DFT code, in neutral cells at the host's own lattice, with a Gaussian smearing of 0.1 eV and no vibrational terms. r²SCAN relaxed the atoms to about 0.025 eV/Å, and ran climbing-image elastic bands to 0.06, at the one k-point (¼, ¼, ¼) and without the program's default test that a top has only one unstable direction. Its energies are single points with a search for lower electronic states, on a shifted 2×2×2 mesh, with a smooth cutoff centred on 510 eV, and are extrapolated to no smearing. PBEsol and RPBE have the same structures, scaled to the host's volume in that functional, with no relaxation or search of their own, so a very low barrier can come out negative. They start from r²SCAN's state, or for a foreign guest from V to Ni afresh, with a moment on it.", "search": "The learned potential PET-MAD-S 1.6 tried 24 random vacancies, each with up to three of its nearest like atoms. 12 stayed open at both ends of a hop with a barrier, and each took its easiest such hop. r²SCAN ran 10 of them for the host's own atom, and these are among those that it confirmed. So they aren't a fair sample of all its sites, and probably favour that atom over a guest. A guest starts from that atom's band. The potential also relaxed three bowed paths for it, and r²SCAN ran the lowest that went another way, if that was about as low. Other neighbours' hops, and the vacancy's way back round the guest, weren't tried.", "definitions": "The substitution energy is that of exchanging a host atom for the guest, with both elements as reservoirs. It and the binding count from any lower state to which the host relaxed once its atom was put back (host_settled_by_eV). A vacancy's formation energy is against its own element too. The binding is positive where the guest makes the vacancy cheaper to form. The barrier is the path's top over its start. The activation over the host's own atom is the guest's barrier, less that atom's on the same hop and less the binding. An element's reference is its crystal, relaxed in each functional: face-centred cubic Ag; face-centred cubic Cu; body-centred cubic Ta. A rate is (kT/h) exp(−barrier/kT), with that prefactor assumed, for a guest that is already at the start. It ignores the hop back, and so is no rate of diffusion. Neighbours lie within 0.45 Å of the sum of the two covalent radii. Charges and volumes are Bader's, and are null where the program warned of unstable basins at or beside the guest, and for Be, whose charges proved erratic. Moments are Hirshfeld's, and in a host that is otherwise no magnet a small one on the cell alone may be an artefact. atoms_near lists those within 3.6 Å of the guest, by their x, y and z from it in Å. band is at the one k-point, and gives each image's distance of the guest from its start in Å, and its energy in eV. Of the other bands, an unfinished one was usually stopped as too high, so its top is no saddle, and one to no well ends under 0.05 eV below its top. band's_warnings are the program's own codes. estimated_change_at_a_relaxed_volume_eV comes from the pressures and the bulk modulus, and isn't included in any value.", "lab_check": "This missed its check. In 14 cases in glasses of metals alone, changes between guests in the main method's mean activation over the host's own atom were set against those in measured activation energies of diffusion (Hahn et al., 1987; Dörner and Mehrer, 1991; Sharma et al., 1994; Faupel et al., 2003). They were off by a mean of 0.28 eV, or 99% of their measured size, and 3 of the 6 over 0.3 eV had the right sign. No barrier, binding, substitution energy or vacancy's energy was checked by itself.", "known_errors": "Sites differ, and one guest's barriers in one host scatter by a median 60% of their mean. A missed path leaves a barrier too high. Twice as many bowed paths from another seed moved 48 barriers by a mean of 0.000 eV (0.0% of their mean size). Going from the one k-point to the mesh moved 1309 barriers of voids and vacancies by a mean of 0.05 eV (5% of their mean size), and a 3×3×3 mesh then moved 16 voids' barriers by a mean of 0.02 eV (1% of their mean size). VASP's r²SCAN, on the same structures, differed from 23 barriers by a mean of 0.005 eV (0.5% of their mean size). The test of a top's order left 13 voids' barriers unchanged, 12 of them in metallic glasses. Three more, in trial cells of nitrides, gave no comparison, as the repeat found a lower start. No larger cell was tried.", "the_host": {"cells": "3 periodic cells with no surface, chosen from four or five for a low energy and no strong Bragg peak, though so small a cell can be partly ordered or demixed. Learned potentials quenched them from the melt (NEP89, under 1 GPa, at about 2 K/ps; PET-MAD-S 1.6 at about 50 K/ps). The learned PET-MAD-S 1.6 annealed each briefly and kept whichever of 550 or more local disturbances, swaps of unlike atoms among them, lowered it, and r²SCAN relaxed it to about zero stress. Such a glass can still settle further, and a deposited film can be more porous, less pure or crystalline.", "atoms_in_a_cell": {"Cu": 50, "Ta": 50}, "in_r²SCAN_without_spin": {"density_g_cm3": 13.54, "one_cell's_rough_bulk_modulus_GPa": 190, "states_at_the_Fermi_level_per_eV_and_atom": 0.66}}, "over_the_hops": {"on_Cu_sites": {"substitution_energy_eV": {"count": 2, "mean": {"r²SCAN": 0.96, "PBEsol": 0.79, "RPBE": 0.89}, "r²SCAN's_range": [0.78, 1.14], "r²SCAN's_standard_error": 0.18, "methods'_agreement_beyond_0.05_eV": {"on_each_member's_sign": {"agree": 2, "disagree": 0}, "on_each_pair's_order": {"agree": 1, "disagree": 0}}}, "binding_to_the_vacancy_eV": {"count": 2, "mean": {"r²SCAN": 0.11, "PBEsol": 0.11, "RPBE": 0.16}, "r²SCAN's_range": [-0.04, 0.27], "r²SCAN's_standard_error": 0.16, "methods'_agreement_beyond_0.05_eV": {"on_each_member's_sign": {"agree": 1, "disagree": 0, "too_close_to_tell": 1}, "on_each_pair's_order": {"agree": 1, "disagree": 0}}}, "barrier_eV": {"count": 2, "mean": {"r²SCAN": 0.5, "PBEsol": 0.51, "RPBE": 0.4}, "r²SCAN's_range": [0.27, 0.73], "r²SCAN's_standard_error": 0.23, "methods'_agreement_beyond_0.05_eV": {"on_each_member's_sign": {"agree": 2, "disagree": 0}, "on_each_pair's_order": {"agree": 1, "disagree": 0}}}, "activation_over_the_host's_own_atom_eV": {"count": 2, "mean": {"r²SCAN": -0.39, "PBEsol": -0.33, "RPBE": -0.35}, "r²SCAN's_range": [-0.41, -0.37], "r²SCAN's_standard_error": 0.02, "methods'_agreement_beyond_0.05_eV": {"on_each_member's_sign": {"agree": 2, "disagree": 0}, "on_each_pair's_order": {"agree": 0, "disagree": 0, "too_close_to_tell": 1}}}}, "on_Ta_sites": {"substitution_energy_eV": {"count": 2, "mean": {"r²SCAN": 1.02, "PBEsol": 0.83, "RPBE": 0.91}, "r²SCAN's_range": [0.69, 1.34], "r²SCAN's_standard_error": 0.32, "methods'_agreement_beyond_0.05_eV": {"on_each_member's_sign": {"agree": 2, "disagree": 0}, "on_each_pair's_order": {"agree": 1, "disagree": 0}}}, "binding_to_the_vacancy_eV": {"count": 2, "mean": {"r²SCAN": 0.17, "PBEsol": 0.13, "RPBE": 0.2}, "r²SCAN's_range": [-0.03, 0.36], "r²SCAN's_standard_error": 0.19, "methods'_agreement_beyond_0.05_eV": {"on_each_member's_sign": {"agree": 1, "disagree": 0, "too_close_to_tell": 1}, "on_each_pair's_order": {"agree": 1, "disagree": 0}}}, "barrier_eV": {"count": 2, "mean": {"r²SCAN": 0.3, "PBEsol": 0.29, "RPBE": 0.27}, "r²SCAN's_range": [0.14, 0.47], "r²SCAN's_standard_error": 0.17, "methods'_agreement_beyond_0.05_eV": {"on_each_member's_sign": {"agree": 2, "disagree": 0}, "on_each_pair's_order": {"agree": 1, "disagree": 0}}}, "activation_over_the_host's_own_atom_eV": {"count": 2, "mean": {"r²SCAN": -0.28, "PBEsol": -0.21, "RPBE": -0.33}, "r²SCAN's_range": [-0.51, -0.05], "r²SCAN's_standard_error": 0.23, "methods'_agreement_beyond_0.05_eV": {"on_each_member's_sign": {"agree": 1, "disagree": 0, "too_close_to_tell": 1}, "on_each_pair's_order": {"agree": 1, "disagree": 0}}}}}, "hops": [{"hop": 1, "cell": 1, "between_sites_of": "Cu", "barrier_eV": {"r²SCAN": 0.27, "PBEsol": 0.3, "RPBE": 0.22}, "end_over_start_eV": {"r²SCAN": 0.05, "PBEsol": 0.08, "RPBE": 0.05}, "substitution_energy_eV": {"r²SCAN": 0.78, "PBEsol": 0.61, "RPBE": 0.72}, "binding_to_the_vacancy_eV": {"r²SCAN": 0.27, "PBEsol": 0.28, "RPBE": 0.35}, "activation_over_the_host's_own_atom_eV": {"r²SCAN": -0.41, "PBEsol": -0.34, "RPBE": -0.35}, "barrier_of_the_host's_own_atom_eV": {"r²SCAN": 0.41, "PBEsol": 0.36, "RPBE": 0.22}, "vacancy's_formation_energy_with_no_guest_eV": {"r²SCAN": 1.81, "PBEsol": 1.83, "RPBE": 1.63}, "log10_of_the_hop's_rate_per_s": {"100 °C": {"r²SCAN": 9.2, "PBEsol": 8.9, "RPBE": 9.9, "spread": 1.0}, "400 °C": {"r²SCAN": 11.1, "PBEsol": 10.9, "RPBE": 11.5, "spread": 0.6}}, "in_r²SCAN": {"with_no_vacancy": {"distance_from_the_site_Å": 0.0, "neighbours": {"Cu": {"count": 5, "shortest_Å": 2.54, "mean_Å": 2.65}, "Ta": {"count": 8, "shortest_Å": 2.75, "mean_Å": 2.98}}, "charge_e": null, "moment_μB": 0.0}, "at_the_start": {"neighbours": {"Cu": {"count": 4, "shortest_Å": 2.61, "mean_Å": 2.81}, "Ta": {"count": 9, "shortest_Å": 2.76, "mean_Å": 3.01}}, "charge_e": -0.73, "volume_Å³": 18.8, "moment_μB": 0.0, "atoms_near": "Cu -1.41 1.12 -1.89; Cu 0.73 0.46 -2.57; Cu -1.46 2.28 0.19; Ta 1.55 -1.86 -1.33; Ta 2.32 0.91 1.40; Ta -1.14 0.89 2.51; Ta -2.86 -0.11 0.60; Ta -1.57 -1.64 -1.94; Ta 1.09 -1.68 2.22; Ta 0.99 2.67 -1.00; Cu 0.50 2.72 1.59; Ta 3.07 0.51 -1.18; Ta -0.38 -3.31 0.10"}, "at_the_top": {"neighbours": {"Cu": {"count": 2, "shortest_Å": 2.7, "mean_Å": 2.86}, "Ta": {"count": 8, "shortest_Å": 2.76, "mean_Å": 2.97}}, "charge_e": -0.67, "volume_Å³": 19.6, "moment_μB": 0.0, "atoms_near": "Cu -1.04 1.43 -2.05; Ta 1.93 -1.17 -1.59; Ta -2.70 0.57 0.32; Ta 1.68 -1.28 1.83; Ta -0.91 1.59 2.24; Ta -1.24 -1.27 -2.30; Cu -1.11 2.79 -0.12; Ta 2.57 1.34 0.93; Ta 0.31 -3.17 -0.41; Cu 1.12 1.07 -2.94; Ta -2.48 -2.32 -0.03; Cu 0.87 3.25 1.25"}, "moving_most_across_the_top": "the guest", "at_the_end": {"neighbours": {"Cu": {"count": 1, "shortest_Å": 3.08, "mean_Å": 3.08}, "Ta": {"count": 10, "shortest_Å": 2.7, "mean_Å": 2.97}}, "charge_e": -0.95, "volume_Å³": 20.4, "moment_μB": 0.0}, "jump_Å": 1.63, "neighbours_left_behind": 5, "other_atoms_that_moved_over_1_Å": [], "band": [[0.0, 0.0], [0.1, 0.04], [0.4, 0.21], [0.8, 0.26], [1.0, 0.24], [1.4, 0.12], [1.6, 0.06]], "moved_with_spin": false, "rise_in_the_cell's_pressure_from_start_to_top_GPa": 0.05, "estimated_change_at_a_relaxed_volume_eV": {"barrier": 0.0}}}, {"hop": 2, "cell": 1, "between_sites_of": "Ta", "barrier_eV": {"r²SCAN": 0.47, "PBEsol": 0.46, "RPBE": 0.38}, "end_over_start_eV": {"r²SCAN": 0.18, "PBEsol": 0.16, "RPBE": 0.14}, "substitution_energy_eV": {"r²SCAN": 1.34, "PBEsol": 1.12, "RPBE": 1.2}, "binding_to_the_vacancy_eV": {"r²SCAN": 0.36, "PBEsol": 0.27, "RPBE": 0.35}, "activation_over_the_host's_own_atom_eV": {"r²SCAN": -0.51, "PBEsol": -0.39, "RPBE": -0.57}, "barrier_of_the_host's_own_atom_eV": {"r²SCAN": 0.62, "PBEsol": 0.58, "RPBE": 0.61}, "vacancy's_formation_energy_with_no_guest_eV": {"r²SCAN": 2.24, "PBEsol": 2.27, "RPBE": 2.0}, "log10_of_the_hop's_rate_per_s": {"100 °C": {"r²SCAN": 6.5, "PBEsol": 6.7, "RPBE": 7.7, "spread": 1.2}, "400 °C": {"r²SCAN": 9.6, "PBEsol": 9.7, "RPBE": 10.3, "spread": 0.7}}, "in_r²SCAN": {"with_no_vacancy": {"distance_from_the_site_Å": 0.2, "neighbours": {"Cu": {"count": 4, "shortest_Å": 2.62, "mean_Å": 2.74}, "Ta": {"count": 10, "shortest_Å": 2.65, "mean_Å": 3.06}}, "charge_e": -0.69, "volume_Å³": 18.0, "moment_μB": 0.0}, "at_the_start": {"neighbours": {"Cu": {"count": 4, "shortest_Å": 2.64, "mean_Å": 2.7}, "Ta": {"count": 9, "shortest_Å": 2.79, "mean_Å": 3.16}}, "charge_e": -0.43, "volume_Å³": 19.4, "moment_μB": 0.0, "atoms_near": "Cu 1.02 -1.96 1.44; Cu -0.06 -0.71 -2.59; Cu -0.92 -0.69 2.44; Cu 0.05 1.65 -2.22; Ta 1.46 2.37 0.21; Ta -2.86 0.57 0.77; Ta -2.40 0.47 -1.79; Ta 1.95 -2.11 -1.07; Ta -1.30 2.87 -0.12; Ta -0.66 2.04 2.37; Ta 1.59 0.30 2.77; Ta 2.60 0.70 -2.11; Ta 3.47 0.14 0.63"}, "at_the_top": {"neighbours": {"Cu": {"count": 4, "shortest_Å": 2.56, "mean_Å": 2.73}, "Ta": {"count": 6, "shortest_Å": 2.88, "mean_Å": 3.18}}, "charge_e": -0.24, "volume_Å³": 19.4, "moment_μB": 0.0, "atoms_near": "Cu 0.49 0.07 -2.52; Cu 1.68 -1.14 1.63; Cu -0.32 0.11 2.60; Ta -2.33 1.41 0.93; Ta -1.93 1.35 -1.69; Ta 2.56 -1.29 -0.88; Cu 0.61 2.36 -2.01; Ta 0.44 -3.22 0.13; Cu -0.47 -2.30 2.38; Ta 1.95 2.85 0.37; Cu -2.53 -0.87 2.24; Ta -3.32 -0.99 -0.74"}, "moving_most_across_the_top": "the guest", "at_the_end": {"neighbours": {"Cu": {"count": 7, "shortest_Å": 2.67, "mean_Å": 2.84}, "Ta": {"count": 6, "shortest_Å": 2.82, "mean_Å": 3.04}}, "charge_e": -0.33, "volume_Å³": 18.7, "moment_μB": 0.0}, "jump_Å": 1.94, "neighbours_left_behind": 7, "other_atoms_that_moved_over_1_Å": [], "band": [[0.0, 0.0], [0.2, 0.07], [0.6, 0.31], [1.0, 0.47], [1.4, 0.36], [1.7, 0.23], [1.9, 0.17]], "moved_with_spin": false, "rise_in_the_cell's_pressure_from_start_to_top_GPa": 0.0, "estimated_change_at_a_relaxed_volume_eV": {"barrier": 0.0}}}, {"hop": 3, "cell": 2, "between_sites_of": "Ta", "barrier_eV": {"r²SCAN": 0.14, "PBEsol": 0.13, "RPBE": 0.16}, "end_over_start_eV": {"r²SCAN": -0.13, "PBEsol": -0.13, "RPBE": -0.08}, "substitution_energy_eV": {"r²SCAN": 0.69, "PBEsol": 0.55, "RPBE": 0.63}, "binding_to_the_vacancy_eV": {"r²SCAN": -0.03, "PBEsol": -0.02, "RPBE": 0.06}, "activation_over_the_host's_own_atom_eV": {"r²SCAN": -0.05, "PBEsol": -0.03, "RPBE": -0.1}, "barrier_of_the_host's_own_atom_eV": {"r²SCAN": 0.22, "PBEsol": 0.18, "RPBE": 0.2}, "vacancy's_formation_energy_with_no_guest_eV": {"r²SCAN": 2.41, "PBEsol": 2.34, "RPBE": 2.19}, "log10_of_the_hop's_rate_per_s": {"100 °C": {"r²SCAN": 11.0, "PBEsol": 11.1, "RPBE": 10.7, "spread": 0.4}, "400 °C": {"r²SCAN": 12.1, "PBEsol": 12.2, "RPBE": 11.9, "spread": 0.3}}, "in_r²SCAN": {"with_no_vacancy": {"distance_from_the_site_Å": 0.1, "neighbours": {"Cu": {"count": 6, "shortest_Å": 2.49, "mean_Å": 2.72}, "Ta": {"count": 7, "shortest_Å": 2.79, "mean_Å": 3.01}}, "charge_e": -0.59, "volume_Å³": 17.6, "moment_μB": 0.0}, "at_the_start": {"neighbours": {"Cu": {"count": 6, "shortest_Å": 2.54, "mean_Å": 2.77}, "Ta": {"count": 5, "shortest_Å": 2.83, "mean_Å": 2.93}}, "charge_e": -0.44, "volume_Å³": 18.6, "moment_μB": 0.0, "atoms_near": "Cu 0.83 -1.43 1.92; Cu 0.80 1.10 2.24; Cu -1.90 1.75 -0.68; Cu 2.28 0.77 -1.30; Ta -2.00 -0.58 -1.91; Cu -1.47 1.82 1.63; Ta 0.69 2.86 -0.01; Ta 0.69 -1.40 -2.49; Ta -0.40 -2.90 -0.25; Ta 0.17 1.49 -2.59; Cu 2.98 -0.85 0.77; Cu 2.87 1.59 0.96"}, "at_the_top": {"neighbours": {"Cu": {"count": 4, "shortest_Å": 2.52, "mean_Å": 2.59}, "Ta": {"count": 8, "shortest_Å": 2.75, "mean_Å": 3.21}}, "charge_e": -0.35, "volume_Å³": 19.0, "moment_μB": 0.0, "atoms_near": "Cu 1.64 -1.26 1.44; Cu -1.23 1.97 -1.12; Cu -0.75 2.17 1.22; Cu 1.50 1.26 1.79; Ta -1.32 -0.38 -2.38; Ta 0.31 -2.82 -0.66; Ta -2.45 -1.95 -0.28; Ta -0.83 -2.36 2.03; Ta 1.37 2.94 -0.44; Ta 1.39 -1.20 -2.80; Cu 2.95 0.88 -1.63; Ta 0.89 1.66 -2.97; Ta -3.46 0.78 -0.11"}, "moving_most_across_the_top": "the guest", "at_the_end": {"neighbours": {"Cu": {"count": 6, "shortest_Å": 2.5, "mean_Å": 2.83}, "Ta": {"count": 7, "shortest_Å": 2.77, "mean_Å": 3.06}}, "charge_e": -0.4, "volume_Å³": 18.4, "moment_μB": 0.0}, "jump_Å": 2.02, "neighbours_left_behind": 5, "other_atoms_that_moved_over_1_Å": [], "band": [[0.0, 0.0], [0.3, 0.05], [0.8, 0.13], [1.0, 0.12], [1.5, 0.0], [1.8, -0.1], [2.0, -0.14]], "moved_with_spin": false, "rise_in_the_cell's_pressure_from_start_to_top_GPa": -0.06, "estimated_change_at_a_relaxed_volume_eV": {"barrier": 0.0}}}, {"hop": 4, "cell": 3, "between_sites_of": "Cu", "barrier_eV": {"r²SCAN": 0.73, "PBEsol": 0.72, "RPBE": 0.59}, "end_over_start_eV": {"r²SCAN": 0.07, "PBEsol": 0.09, "RPBE": -0.08}, "substitution_energy_eV": {"r²SCAN": 1.14, "PBEsol": 0.98, "RPBE": 1.05}, "binding_to_the_vacancy_eV": {"r²SCAN": -0.04, "PBEsol": -0.05, "RPBE": -0.03}, "activation_over_the_host's_own_atom_eV": {"r²SCAN": -0.37, "PBEsol": -0.32, "RPBE": -0.35}, "barrier_of_the_host's_own_atom_eV": {"r²SCAN": 1.14, "PBEsol": 1.1, "RPBE": 0.97}, "vacancy's_formation_energy_with_no_guest_eV": {"r²SCAN": 0.45, "PBEsol": 0.48, "RPBE": 0.47}, "log10_of_the_hop's_rate_per_s": {"100 °C": {"r²SCAN": 3.1, "PBEsol": 3.2, "RPBE": 4.9, "spread": 1.8}, "400 °C": {"r²SCAN": 7.7, "PBEsol": 7.8, "RPBE": 8.7, "spread": 1.0}}, "in_r²SCAN": {"with_no_vacancy": {"distance_from_the_site_Å": 0.1, "neighbours": {"Cu": {"count": 6, "shortest_Å": 2.48, "mean_Å": 2.67}, "Ta": {"count": 6, "shortest_Å": 2.64, "mean_Å": 2.83}}, "charge_e": -0.74, "volume_Å³": 16.6, "moment_μB": 0.0}, "at_the_start": {"neighbours": {"Cu": {"count": 5, "shortest_Å": 2.48, "mean_Å": 2.63}, "Ta": {"count": 6, "shortest_Å": 2.63, "mean_Å": 2.81}}, "charge_e": -0.8, "volume_Å³": 17.2, "moment_μB": 0.0, "atoms_near": "Cu -1.06 0.50 -2.19; Cu 1.35 2.09 -0.71; Cu 1.22 1.52 1.76; Ta 1.60 -1.34 1.61; Ta 1.39 -0.68 -2.15; Cu -1.23 -2.13 1.08; Ta -2.74 -0.06 -0.33; Ta -1.33 0.17 2.42; Cu -1.06 -2.16 -1.36; Ta -1.20 2.56 -0.04; Ta 3.23 0.40 0.07"}, "at_the_top": {"neighbours": {"Cu": {"count": 4, "shortest_Å": 2.44, "mean_Å": 2.64}, "Ta": {"count": 7, "shortest_Å": 2.57, "mean_Å": 3.03}}, "charge_e": -0.6, "volume_Å³": 18.2, "moment_μB": 0.0, "atoms_near": "Cu -1.82 -1.16 -1.15; Cu -1.62 -1.15 1.47; Cu -0.80 1.91 -1.48; Ta 1.57 0.94 -1.81; Ta 1.44 -0.06 2.18; Ta -2.84 1.11 -0.10; Ta -1.36 1.27 2.43; Ta 2.85 -1.12 -0.19; Cu -0.47 -0.31 -3.04; Ta 0.34 -3.12 1.09; Cu 1.14 3.24 -0.34; Ta 3.07 1.64 0.60"}, "moving_most_across_the_top": "the guest", "at_the_end": {"neighbours": {"Cu": {"count": 4, "shortest_Å": 2.48, "mean_Å": 2.73}, "Ta": {"count": 7, "shortest_Å": 2.64, "mean_Å": 2.9}}, "charge_e": -0.81, "volume_Å³": 18.5, "moment_μB": 0.0}, "jump_Å": 2.92, "neighbours_left_behind": 7, "other_atoms_that_moved_over_1_Å": [], "band": [[0.0, 0.0], [0.2, 0.11], [0.6, 0.43], [1.3, 0.68], [1.7, 0.58], [2.3, 0.33], [2.7, 0.19], [2.9, 0.13]], "moved_with_spin": false, "rise_in_the_cell's_pressure_from_start_to_top_GPa": 0.26, "estimated_change_at_a_relaxed_volume_eV": {"barrier": 0.0}}}], "run_times": ["r²SCAN relaxations and elastic bands in our DFT code, for a hop into a vacancy, 7 runs (99 atoms): 25 to 44 s each on one H200.", "searches for lower electronic states, and single points in r²SCAN, PBEsol and RPBE, in our DFT code, 14 runs (99 to 100 atoms): 46 to 163 s each on one H200.", "a search for paths on the learned potential PET-MAD-S 1.6, 4 runs (99 atoms): 177 to 894 s each on 4 vCPUs (AMD EPYC).", "r²SCAN relaxations in our DFT code, of a guest on the host's site, 4 runs (100 atoms): 284 to 339 s each on 8 vCPUs (AMD EPYC).", "r²SCAN relaxations and elastic bands in our DFT code, for a hop into a vacancy (99 atoms): 32 s on one H100.", "r²SCAN relaxation of an element's crystal in our DFT code, 3 runs (1 atoms): 8 to 11 s each on 8 vCPUs (AMD EPYC).", "PBEsol relaxation of an element's crystal in our DFT code, 3 runs (1 atoms): 6 to 8 s each on 8 vCPUs (AMD EPYC).", "RPBE relaxation of an element's crystal in our DFT code, 3 runs (1 atoms): 7 to 9 s each on 8 vCPUs (AMD EPYC).", "searches for lower electronic states, and single points in r²SCAN, PBEsol and RPBE, in our DFT code (100 atoms): 58 s on one H100."]}